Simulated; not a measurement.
{"formula": "Ba5Tm8Zn4O21", "space_group": "I4/m", "property": "infrared spectrum", "method": {"name": "r²SCAN, from the harmonic vibrations at Γ and the Born charges", "program": "our DFT code", "known_error": "In our tests of r²SCAN on 200 measured infrared and Raman lines of 41 crystals, half of the frequencies were within 1.6% and nine in ten within 7%, soft ones worst, but no intensity was compared with a measurement; none of those tests used our PAW files with 4f in the core."}, "notes": ["By symmetry, the optical modes are 16Ag + 16Bg + 11Eg, seen in Raman spectra alone; 12Au + 17Eu, seen in infrared spectra alone; and 11Bu, seen in neither.", "Only a few kinds of bond are examined in naming a mode's motion, so it may also stretch others.", "The lines are at their harmonic, transverse frequencies. Stability away from Γ wasn't calculated. Intensities are areas, averaged over directions and for a mole of the formula as it's written. A relative one has the largest as 100, and is null where symmetry forbids the line. Brackets give the direction of the field that is absorbed. Only the main shares of the kinetic energy are given.", "The remaining notes are on the crystal's structure and ground state.", "Tm is calculated as trivalent, with its 4f electrons held in the core, so their moment and levels are left out. Its PAW file is pslibrary's, regenerated with an added f projector that was set by agreement with VASP.", "Tm's empty 4f level may really lie below the conduction band, and narrow the gap.", "The gap in r²SCAN is usually too narrow, unless a real 4f level lies inside it."], "structure": {"cell": {"a": 13.587, "c": 5.64}, "sites": [["Ba", "2a", 0, 0, 0], ["Ba", "8h", 0.1402, 0.4637, 0], ["Tm", "8h", 0.1683, 0.7524, 0], ["Tm", "8h", 0.3579, 0.5881, 0], ["Zn", "8h", 0.0404, 0.2492, 0], ["O", "2b", 0, 0, 0.5], ["O", "8h", 0.0395, 0.6301, 0], ["O", "16i", 0.0486, 0.8228, 0.2508], ["O", "16i", 0.1484, 0.2569, 0.2489]], "relaxed_in": "r²SCAN", "starting_structure": "a measured one from the Crystallography Open Database"}, "values": {"infrared_active_lines": 29, "strongest_line_cm-1": 284, "its_intensity_km_per_mol": 5700, "total_intensity_km_per_mol": 27028, "highest_polar_longitudinal_frequency_cm-1": 613, "lines": [{"frequency_cm-1": 66, "symmetry": "Bu", "relative_intensity": null, "raman_active": false, "kinetic_energy": "Tm 82%"}, {"frequency_cm-1": 71, "symmetry": "Ag", "relative_intensity": null, "raman_active": true, "kinetic_energy": "Ba 77%, Tm 18%"}, {"frequency_cm-1": 79, "symmetry": "Eg", "relative_intensity": null, "raman_active": true, "kinetic_energy": "Ba 50%, Tm 29%"}, {"frequency_cm-1": 84, "symmetry": "Eu (⊥ c)", "relative_intensity": 3, "raman_active": false, "kinetic_energy": "Ba 66%, Tm 23%"}, {"frequency_cm-1": 85, "symmetry": "Au (∥ c)", "relative_intensity": 1, "raman_active": false, "kinetic_energy": "Ba 79%, Tm 19%"}, {"frequency_cm-1": 86, "symmetry": "Bg", "relative_intensity": null, "raman_active": true, "kinetic_energy": "Ba 55%, Tm 37%"}, {"frequency_cm-1": 91, "symmetry": "Bg", "relative_intensity": null, "raman_active": true, "kinetic_energy": "Ba 74%"}, {"frequency_cm-1": 95, "symmetry": "Eu (⊥ c)", "relative_intensity": 0, "raman_active": false, "kinetic_energy": "Ba 58%, Tm 31%"}, {"frequency_cm-1": 102, "symmetry": "Eu (⊥ c)", "relative_intensity": 0, "raman_active": false, "kinetic_energy": "Ba 72%, Tm 24%"}, {"frequency_cm-1": 103, "symmetry": "Bu", "relative_intensity": null, "raman_active": false, "kinetic_energy": "Ba 61%, Tm 16%"}, {"frequency_cm-1": 104, "symmetry": "Ag", "relative_intensity": null, "raman_active": true, "kinetic_energy": "Tm 77%, Ba 18%"}, {"frequency_cm-1": 108, "symmetry": "Eg", "relative_intensity": null, "raman_active": true, "kinetic_energy": "Tm 52%, Ba 39%"}, {"frequency_cm-1": 113, "symmetry": "Au (∥ c)", "relative_intensity": 0, "raman_active": false, "kinetic_energy": "Tm 54%, Ba 41%"}, {"frequency_cm-1": 117, "symmetry": "Bg", "relative_intensity": null, "raman_active": true, "kinetic_energy": "Tm 73%, Ba 24%"}, {"frequency_cm-1": 120, "symmetry": "Eu (⊥ c)", "relative_intensity": 0, "raman_active": false, "kinetic_energy": "Tm 55%, Ba 39%"}, {"frequency_cm-1": 123, "symmetry": "Ag", "relative_intensity": null, "raman_active": true, "kinetic_energy": "Tm 88%"}, {"frequency_cm-1": 130, "symmetry": "Ag", "relative_intensity": null, "raman_active": true, "kinetic_energy": "Tm 76%, Zn 20%"}, {"frequency_cm-1": 130, "symmetry": "Bu", "relative_intensity": null, "raman_active": false, "kinetic_energy": "Tm 75%, Ba 20%"}, {"frequency_cm-1": 137, "symmetry": "Bg", "relative_intensity": null, "raman_active": true, "kinetic_energy": "Tm 84%, Ba 15%"}, {"frequency_cm-1": 138, "symmetry": "Ag", "relative_intensity": null, "raman_active": true, "kinetic_energy": "Ba 88%"}, {"frequency_cm-1": 141, "symmetry": "Au (∥ c)", "relative_intensity": 3, "raman_active": false, "kinetic_energy": "Ba 39%, Tm 22%, O 21%"}, {"frequency_cm-1": 144, "symmetry": "Eg", "relative_intensity": null, "raman_active": true, "kinetic_energy": "Tm 56%, Zn 29%"}, {"frequency_cm-1": 148, "symmetry": "Eu (⊥ c)", "relative_intensity": 8, "raman_active": false, "kinetic_energy": "Tm 56%, Ba 19%, Zn 18%"}, {"frequency_cm-1": 156, "symmetry": "Bg", "relative_intensity": null, "raman_active": true, "kinetic_energy": "Tm 69%, Zn 19%"}, {"frequency_cm-1": 156, "symmetry": "Au (∥ c)", "relative_intensity": 0, "raman_active": false, "kinetic_energy": "O 82%"}, {"frequency_cm-1": 165, "symmetry": "Bu", "relative_intensity": null, "raman_active": false, "kinetic_energy": "O 56%, Zn 25%"}, {"frequency_cm-1": 167, "symmetry": "Bg", "relative_intensity": null, "raman_active": true, "kinetic_energy": "Zn 39%, Tm 32%, Ba 20%"}, {"frequency_cm-1": 169, "symmetry": "Ag", "relative_intensity": null, "raman_active": true, "kinetic_energy": "Zn 65%, Tm 22%", "motion": "shifts ZnO₅ groups"}, {"frequency_cm-1": 169, "symmetry": "Eu (⊥ c)", "relative_intensity": 0, "raman_active": false, "kinetic_energy": "Tm 80%"}, {"frequency_cm-1": 182, "symmetry": "Eg", "relative_intensity": null, "raman_active": true, "kinetic_energy": "O 84%", "motion": "turns ZnO₅ groups"}, {"frequency_cm-1": 183, "symmetry": "Eu (⊥ c)", "relative_intensity": 16, "raman_active": false, "kinetic_energy": "Zn 48%, Tm 30%"}, {"frequency_cm-1": 187, "symmetry": "Bg", "relative_intensity": null, "raman_active": true, "kinetic_energy": "Tm 63%, Zn 32%"}, {"frequency_cm-1": 187, "symmetry": "Ag", "relative_intensity": null, "raman_active": true, "kinetic_energy": "Tm 69%, Zn 21%"}, {"frequency_cm-1": 193, "symmetry": "Bu", "relative_intensity": null, "raman_active": false, "kinetic_energy": "O 57%, Zn 37%"}, {"frequency_cm-1": 195, "symmetry": "Eg", "relative_intensity": null, "raman_active": true, "kinetic_energy": "O 51%, Tm 26%, Zn 19%"}, {"frequency_cm-1": 206, "symmetry": "Au (∥ c)", "relative_intensity": 2, "raman_active": false, "kinetic_energy": "Zn 45%, Tm 31%, O 16%"}, {"frequency_cm-1": 219, "symmetry": "Bg", "relative_intensity": null, "raman_active": true, "kinetic_energy": "Zn 59%, O 27%"}, {"frequency_cm-1": 220, "symmetry": "Au (∥ c)", "relative_intensity": 53, "raman_active": false, "kinetic_energy": "O 90%", "motion": "turns ZnO₅ groups"}, {"frequency_cm-1": 228, "symmetry": "Eu (⊥ c)", "relative_intensity": 35, "raman_active": false, "kinetic_energy": "Zn 43%, Tm 28%, O 27%", "motion": "shifts ZnO₅ groups"}, {"frequency_cm-1": 229, "symmetry": "Bu", "relative_intensity": null, "raman_active": false, "kinetic_energy": "O 84%"}, {"frequency_cm-1": 236, "symmetry": "Eg", "relative_intensity": null, "raman_active": true, "kinetic_energy": "O 60%, Zn 26%"}, {"frequency_cm-1": 241, "symmetry": "Au (∥ c)", "relative_intensity": 12, "raman_active": false, "kinetic_energy": "O 97%", "motion": "stretches Tm–O"}, {"frequency_cm-1": 244, "symmetry": "Ag", "relative_intensity": null, "raman_active": true, "kinetic_energy": "Zn 57%, Tm 33%"}, {"frequency_cm-1": 246, "symmetry": "Eu (⊥ c)", "relative_intensity": 37, "raman_active": false, "kinetic_energy": "O 77%, Zn 18%", "motion": "stretches Tm–O"}, {"frequency_cm-1": 248, "symmetry": "Bg", "relative_intensity": null, "raman_active": true, "kinetic_energy": "O 75%", "motion": "turns ZnO₅ groups"}, {"frequency_cm-1": 273, "symmetry": "Bu", "relative_intensity": null, "raman_active": false, "kinetic_energy": "O 92%", "motion": "turns ZnO₅ groups"}, {"frequency_cm-1": 280, "symmetry": "Au (∥ c)", "relative_intensity": 14, "raman_active": false, "kinetic_energy": "O 88%", "motion": "stretches Tm–O"}, {"frequency_cm-1": 284, "symmetry": "Eu (⊥ c)", "relative_intensity": 100, "raman_active": false, "kinetic_energy": "O 79%", "motion": "bends ZnO₅ groups"}, {"frequency_cm-1": 288, "symmetry": "Eg", "relative_intensity": null, "raman_active": true, "kinetic_energy": "O 93%", "motion": "stretches Tm–O"}, {"frequency_cm-1": 301, "symmetry": "Bu", "relative_intensity": null, "raman_active": false, "kinetic_energy": "O 95%", "motion": "bends ZnO₅ groups"}, {"frequency_cm-1": 302, "symmetry": "Ag", "relative_intensity": null, "raman_active": true, "kinetic_energy": "O 95%", "motion": "stretches Tm–O"}, {"frequency_cm-1": 304, "symmetry": "Eg", "relative_intensity": null, "raman_active": true, "kinetic_energy": "O 92%", "motion": "stretches Tm–O"}, {"frequency_cm-1": 309, "symmetry": "Au (∥ c)", "relative_intensity": 60, "raman_active": false, "kinetic_energy": "O 90%", "motion": "stretches Tm–O"}, {"frequency_cm-1": 312, "symmetry": "Bg", "relative_intensity": null, "raman_active": true, "kinetic_energy": "O 87%", "motion": "bends ZnO₅ groups"}, {"frequency_cm-1": 318, "symmetry": "Ag", "relative_intensity": null, "raman_active": true, "kinetic_energy": "O 97%", "motion": "bends ZnO₅ groups"}, {"frequency_cm-1": 329, "symmetry": "Eu (⊥ c)", "relative_intensity": 77, "raman_active": false, "kinetic_energy": "O 91%", "motion": "bends ZnO₅ groups"}, {"frequency_cm-1": 334, "symmetry": "Bu", "relative_intensity": null, "raman_active": false, "kinetic_energy": "O 95%", "motion": "stretches Zn–O antisymmetrically"}, {"frequency_cm-1": 353, "symmetry": "Ag", "relative_intensity": null, "raman_active": true, "kinetic_energy": "O 98%", "motion": "turns ZnO₅ groups"}, {"frequency_cm-1": 356, "symmetry": "Eg", "relative_intensity": null, "raman_active": true, "kinetic_energy": "O 100%", "motion": "bends ZnO₅ groups"}, {"frequency_cm-1": 358, "symmetry": "Bg", "relative_intensity": null, "raman_active": true, "kinetic_energy": "O 97%", "motion": "bends ZnO₅ groups"}, {"frequency_cm-1": 368, "symmetry": "Au (∥ c)", "relative_intensity": 2, "raman_active": false, "kinetic_energy": "O 100%", "motion": "stretches Tm–O"}, {"frequency_cm-1": 373, "symmetry": "Bu", "relative_intensity": null, "raman_active": false, "kinetic_energy": "O 99%", "motion": "bends ZnO₅ groups"}, {"frequency_cm-1": 391, "symmetry": "Eg", "relative_intensity": null, "raman_active": true, "kinetic_energy": "O 100%", "motion": "stretches Zn–O antisymmetrically"}, {"frequency_cm-1": 402, "symmetry": "Au (∥ c)", "relative_intensity": 2, "raman_active": false, "kinetic_energy": "O 99%", "motion": "stretches Tm–O"}, {"frequency_cm-1": 408, "symmetry": "Eu (⊥ c)", "relative_intensity": 4, "raman_active": false, "kinetic_energy": "O 92%"}, {"frequency_cm-1": 427, "symmetry": "Ag", "relative_intensity": null, "raman_active": true, "kinetic_energy": "O 96%", "motion": "bends ZnO₅ groups"}, {"frequency_cm-1": 441, "symmetry": "Eu (⊥ c)", "relative_intensity": 13, "raman_active": false, "kinetic_energy": "O 98%", "motion": "stretches Tm–O"}, {"frequency_cm-1": 450, "symmetry": "Au (∥ c)", "relative_intensity": 16, "raman_active": false, "kinetic_energy": "O 98%", "motion": "stretches Zn–O antisymmetrically"}, {"frequency_cm-1": 450, "symmetry": "Bu", "relative_intensity": null, "raman_active": false, "kinetic_energy": "O 99%", "motion": "stretches Zn–O antisymmetrically"}, {"frequency_cm-1": 471, "symmetry": "Bg", "relative_intensity": null, "raman_active": true, "kinetic_energy": "O 99%", "motion": "bends ZnO₅ groups"}, {"frequency_cm-1": 477, "symmetry": "Eu (⊥ c)", "relative_intensity": 7, "raman_active": false, "kinetic_energy": "O 97%", "motion": "stretches Tm–O"}, {"frequency_cm-1": 480, "symmetry": "Bg", "relative_intensity": null, "raman_active": true, "kinetic_energy": "O 95%", "motion": "stretches Zn–O antisymmetrically"}, {"frequency_cm-1": 481, "symmetry": "Ag", "relative_intensity": null, "raman_active": true, "kinetic_energy": "O 99%", "motion": "bends ZnO₅ groups"}, {"frequency_cm-1": 489, "symmetry": "Eg", "relative_intensity": null, "raman_active": true, "kinetic_energy": "O 99%", "motion": "stretches Zn–O antisymmetrically"}, {"frequency_cm-1": 496, "symmetry": "Bg", "relative_intensity": null, "raman_active": true, "kinetic_energy": "O 98%", "motion": "bends ZnO₅ groups"}, {"frequency_cm-1": 501, "symmetry": "Ag", "relative_intensity": null, "raman_active": true, "kinetic_energy": "O 89%", "motion": "stretches Zn–O antisymmetrically"}, {"frequency_cm-1": 523, "symmetry": "Eu (⊥ c)", "relative_intensity": 2, "raman_active": false, "kinetic_energy": "O 95%", "motion": "stretches Tm–O"}, {"frequency_cm-1": 555, "symmetry": "Bg", "relative_intensity": null, "raman_active": true, "kinetic_energy": "O 94%", "motion": "stretches Zn–O antisymmetrically"}, {"frequency_cm-1": 574, "symmetry": "Ag", "relative_intensity": null, "raman_active": true, "kinetic_energy": "O 98%", "motion": "stretches Zn–O antisymmetrically"}, {"frequency_cm-1": 585, "symmetry": "Eu (⊥ c)", "relative_intensity": 4, "raman_active": false, "kinetic_energy": "O 98%", "motion": "stretches Tm–O"}, {"frequency_cm-1": 594, "symmetry": "Ag", "relative_intensity": null, "raman_active": true, "kinetic_energy": "O 100%", "motion": "stretches Zn–O symmetrically"}, {"frequency_cm-1": 607, "symmetry": "Bg", "relative_intensity": null, "raman_active": true, "kinetic_energy": "O 99%", "motion": "stretches Zn–O symmetrically"}, {"frequency_cm-1": 613, "symmetry": "Eu (⊥ c)", "relative_intensity": 0, "raman_active": false, "kinetic_energy": "O 99%", "motion": "stretches Zn–O symmetrically"}]}, "ground_state": {"method": "r²SCAN", "program": "our DFT code", "energy_above_hull_meV_per_atom": 0, "magnetic_order_without_4f_moments": "none"}, "notes_on_the_results": {"notes": ["The Born charges, as means over directions and each element's atoms, are 2.75 for Ba, 3.69 for Tm, 2.08 for Zn and −2.45 for O. A line's dipole needn't follow from the mean Born charges, since their principal values run from −2.96 to −1.98 for O."]}, "run_times": {"this_property": ["Our DFT code, r²SCAN DFPT Γ-point phonons, permittivity and Born charges with their ground state (38 atoms, 24 k-points, 24-point k-mesh for the field's response in a reduced basis): 26 min on 16 vCPUs (AMD EPYC)."]}}